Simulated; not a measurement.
{"formula": "Fe2Co5AlB2", "space_group": "P4/mbm", "property": "Bader charges", "method": {"name": "r²SCAN, with Bader's analysis of the density", "program": "our DFT code", "known_error": "In our tests on over 100 crystals, our DFT code's and VASP's mean charges of an element differed by 0.01 e in the median, and by about 0.3 e at most, in perchlorates, where our DFT code's match a calculation with all the electrons."}, "notes": ["Sites are numbered by element in the order of the structure's list, and are given only where an element's atoms differ by 0.05 e or more.", "A Bader charge is not an oxidation state: in a salt it's usually smaller, and in an alloy it also counts how the atoms share the space.", "Our own script averages the atoms' charges, and gives any maximum of the density on a bond between two like atoms of a non-metal or metalloid to those atoms.", "Electrons between the atoms, as in an electride, count as an atom's unless the density has a maximum there.", "The remaining notes are on the crystal's structure and ground state.", "r²SCAN puts the magnetic metals Cr, Fe and Co too low in energy beside many of their compounds, so one that has been made can seem unstable, most of all where that element is among its competing phases.", "r²SCAN can give a metal moments that are too large, or that the real one lacks, and can choose the wrong order."], "structure": {"cell": {"a": 8.448, "c": 2.802}, "sites": [["Fe", "4g", 0.1767, 0.6767, 0], ["Co", "2c", 0, 0.5, 0.5], ["Co", "8j", 0.0706, 0.2176, 0.5], ["Al", "2a", 0, 0, 0], ["B", "4g", 0.3759, 0.8759, 0]], "relaxed_in": "r²SCAN", "starting_structure": "a calculated one from the Alexandria database"}, "values": {"mean_charges_e": {"Fe": 0.66, "Co": -0.51, "Al": 1.98, "B": -0.38}, "charges_of_unlike_sites_e": {"Co1": -0.09, "Co2": -0.61}, "mean_basin_volumes_Å3": {"Fe": 10.3, "Co": 12.0, "Al": 5.0, "B": 7.2}}, "ground_state": {"method": "r²SCAN", "program": "our DFT code", "energy_above_hull_meV_per_atom": 83, "magnetic_order": "ferromagnetic"}, "run_times": {"this_property": ["Our DFT code, r²SCAN single point with Bader charges (20 atoms, 450 k-points, spin-polarised): 1.7 min on 16 vCPUs (Intel Xeon)."]}}